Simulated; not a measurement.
{"formula": "Mn2ZrO6", "space_group": "C2/m", "property": "lattice thermal conductivity", "of": {"temperature_K": 300}, "method": {"name": "harmonic phonons by finite displacements in r²SCAN+U", "program": "Our DFT code for the forces and phonopy 4.13 for the interpolation, with our own scripts for the force constants and sums", "known_error": "In our tests of r²SCAN, 11 of 136 crystals with a measured structure had an imaginary mode, and in 7 crystals whose lowest mode was at 20i to 73i cm⁻¹, VASP's lay within 9 cm⁻¹ of it."}, "notes": ["Wavevectors q are in the reciprocal axes of the conventional cell.", "The remaining notes are on the crystal's structure and ground state.", "In our tests on oxides, the gap in r²SCAN with a U missed measured ones by 0.5 eV on average, and was about as often too wide as too narrow.", "r²SCAN+U can choose the wrong magnetic order, or give one to a crystal that really has none."], "structure": {"cell": {"a": 9.414, "b": 3.642, "c": 6.558, "beta": 119.42}, "sites": [["Mn", "4i", 0.174, 0, 0.5959], ["Zr", "2a", 0, 0, 0], ["O", "4i", 0.025, 0, 0.7009], ["O", "4i", 0.2844, 0, 0.4086], ["O", "4i", 0.3534, 0, 0.8885]], "relaxed_in": "r²SCAN+U (U = 1.7 eV on Mn)", "starting_structure": "a calculated one from the Alexandria database"}, "values": {"conductivity_W_per_m_K": null}, "ground_state": {"method": "r²SCAN+U", "program": "our DFT code", "energy_above_hull_meV_per_atom": 76, "magnetic_order": "antiferromagnetic"}, "notes_on_the_results": {"notes": ["No conductivity was calculated, since the Boltzmann equation needs every phonon to be real.", "There are imaginary modes at 3 of the 6 wavevectors that were calculated. The lowest calculated mode is 135i cm⁻¹ at q = (1/2, 1/2, 1/2). It has 62% of its kinetic energy on Zr and 37% on O. So the crystal would distort at 0 K, unless zero-point motion prevents it. Heat can make such a structure stable, which harmonic phonons can't show."]}, "run_times": {"this_property": ["Our DFT code, r²SCAN+U single point, 81 runs (spin-polarised): from 11 s (18 atoms, 144 k-points) to 44 s (36 atoms, 72 k-points) on 16 vCPUs, summing to 39 min.", "Our DFT code, PBEsol+U single point (18 atoms, 60 k-points, spin-polarised): 9 s on 4 vCPUs (AMD EPYC).", "Our DFT code, PBEsol+U single point, 2 runs (18 atoms, spin-polarised): 9 s (200 k-points) and 11 s (240 k-points) on 16 vCPUs (AMD EPYC).", "Our DFT code, PBEsol+U relaxation (18 atoms, 120 k-points, spin-polarised, 7 steps): 11 s on 16 vCPUs (AMD EPYC).", "Our DFT code, PBEsol+U single point with band energies, 2 runs (18 atoms, 200 k-points, spin-polarised): 12 s (bands at 50 k-points) and 23 s (bands at 186 k-points) on 16 vCPUs (AMD EPYC).", "Our DFT code, PBEsol+U DFPT permittivity and Born charges with their ground state (18 atoms, 120 k-points, further k-points of its own for the field's response, spin-polarised): 95 s on 16 vCPUs (AMD EPYC).", "phonopy, phonon spectrum and thermal properties from given force constants (9 atoms): 4 s on 4 vCPUs (AMD EPYC).", "phonopy, phonon density of states from given force constants (9 atoms): 3 s on 4 vCPUs (AMD EPYC).", "Together these used 11 vCPU-hours."]}}